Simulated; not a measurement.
{"formula": "ScPdZn11", "space_group": "C2/m", "property": "orbital make-up of the electronic states", "method": {"name": "r²SCAN, with Löwdin's projections of the states", "program": "our DFT code", "known_error": "In our tests on 61 crystals, our DFT code and VASP agreed within 0.05 eV on a centre and 1 point on a share nine times in ten, but another choice of orbitals often changes a share by 10 to 60% of itself, and typically moves a centre by 0.1 eV, or by 0.3 for an early metal's d and 0.7 for a metal's p."}, "notes": ["Our DFT code projects the states on free atoms' orbitals, made orthogonal by Löwdin's method, and our own script averages over energy, so counts and shares are approximate.", "A shell's centre is the mean energy of the middle 80% of its filled states, over all its element's atoms, and its marks are the means around their 10% and 90% points. Its count includes its share of the bonds, so a formally empty shell has one too.", "In our tests against measurement (in arXiv:1505.05245 and arXiv:2007.11150), r²SCAN put the d states of Zn and Cd 1.6 to 3.2 eV too high.", "Energies are from the Fermi level, and states are counted down to −12 eV, or −17 for Sc 3d and Zn 3d. A shell may have gaps between its marks, so its centre is a mean and needn't be a level. Weight in a distant band can pull a mark far out, and the centre too.", "Densities of states are of both spins, and are converged to about 5%, except beside narrow peaks and in dips. Those at the Fermi level are averaged over about 0.1 eV, so beside a steep edge they take in its tail.", "The d shell of Sc is wide enough to take in part of the neighbours' states, so its weight in the filled states and at the Fermi level can be too high."], "caution": "Some of these results are doubtful; see the notes after them.", "structure": {"cell": {"a": 5.058, "b": 12.357, "c": 6.649, "beta": 111.84}, "sites": [["Sc", "2a", 0, 0, 0], ["Pd", "2c", 0, 0, 0.5], ["Zn", "2d", 0, 0.5, 0.5], ["Zn", "4e", 0.25, 0.25, 0], ["Zn", "8j", 0.1028, 0.393, 0.2114], ["Zn", "8j", 0.1679, 0.1749, 0.3512]], "relaxed_in": "r²SCAN", "starting_structure": "a calculated one from the Alexandria database"}, "values": {"filled_shells": {"Sc 3d": {"electrons_per_atom": 2.3, "centre_eV": -1.51, "lower_mark_eV": -5.7, "upper_mark_eV": -0.2}, "Pd 4d": {"electrons_per_atom": 9.6, "centre_eV": -3.68, "lower_mark_eV": -5.8, "upper_mark_eV": -2.2}, "Zn 3d": {"electrons_per_atom": 10.0, "centre_eV": -7.71, "lower_mark_eV": -8.5, "upper_mark_eV": -7.1}}, "states_at_the_fermi_level_per_eV_per_atom": 0.36, "mean_states_per_eV_per_atom_in_ranges_from_the_fermi_level": {"−1.5 to 0 eV": 0.35, "−0.3 to 0 eV": 0.35, "0 to 0.3 eV": 0.31, "0 to 1.5 eV": 0.26}, "shares_at_the_fermi_level_percent": {"Sc 3d": 30, "Pd 4d": 5, "Zn 3d": 2, "the rest": 63}, "states_at_the_fermi_level_per_eV_per_atom_of_its_element": {"Sc 3d": 1.39, "Pd 4d": 0.24, "Zn 3d": 0.009}}, "ground_state": {"method": "r²SCAN", "program": "our DFT code", "energy_above_hull_meV_per_atom": 24, "magnetic_order": "none"}, "notes_on_the_results": {"notes": ["Within 1.5 eV of the Fermi level the density of states, per eV and atom and averaged over about 0.1 eV, is highest (0.41) at −0.45 eV. Within 1.5 eV of the Fermi level it is lowest (0.19) at the upper end of that range.", "The rest of the states lies in shells that aren't named, such as most elements' outer s, or in no orbital, as between the atoms. At the Fermi level it is so large that the named shells are a poor description. Most metals' empty p shells aren't projected on, so their neighbours' counts and shares take in part of that weight."]}, "run_times": {"this_property": ["Our DFT code, r²SCAN single point with density of states (13 atoms, 384 k-points, 2,475-point k-mesh for the density of states): 73 s on 16 vCPUs (AMD EPYC)."]}}